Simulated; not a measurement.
{"series": "2 F at the O vacancy of amorphous SiO₂ in a stack of amorphous SiO₂ on amorphous InGaZnO₄, by its depth at interface 1, amorphous InGaZnO₄ under amorphous SiO₂", "what_changes": "its depth, and with it the local bonds and strain, which differ from site to site", "about": "These values are gathered from the members' own records, and the series may have further members that aren't given here. A pair of members is compared in the methods that have both. The methods disagree on it if two put it in opposite orders, each by more than any stated margin, and it's otherwise too close to tell if one is within that margin. Signs are counted likewise. A percentage is null where the mean size is within the margin. Agreement between methods doesn't show that they're right.", "quantities": [{"quantity": "the binding energy against the free atoms or radicals, in eV, with the Fermi level at mid-gap in amorphous InGaZnO₄", "methods_and_checks": ["Plane-wave PAW DFT, with waves that fade out about a cutoff of 510 eV and end at 561, the one k-point (¼, ¼, ¼) and 0.01 eV of Gaussian smearing. The meta-GGA r²SCAN and the screened hybrid HSE06 each relaxed all the atoms, at a fixed lattice. The learned potential PET-MAD proposed the forms. Each defect is in its lowest held charge, and a group such as OH is whole unless a note says otherwise. A layer's band edges are calculated apart, in the same functional on a k-mesh, and lined up by the potential at its inner atoms. They are the bulk material's, and lack a thin layer's confinement, though a monolayer's are those of the lone sheet. A crystal's have r²SCAN's shift from spin–orbit coupling, which nothing else has, and a glass's lie in the tails of its bands. Against 10 measured activation energies of H₂'s reaction with dangling bonds and of the H's loss, with zero-point terms, HSE06 was 0.35 eV off on average (16% of their size). That missed our marks, but beat predicting no change between like cases. The others' mean misses were: HISS 0.36 eV (17%), r²SCAN 0.39 eV (18%). At the Si and Ge of a channel, its barriers counted from H₂ in the gas were on average 0.33 eV too low (21%), and its energies to free an H atom 0.48 eV too high (18%). Some of the measured barriers count from H₂ dissolved in the oxide, which could move that first error by 0.1 eV (6%) either way. Those are all in Si, SiGe, SiC or SiO₂, and no other material's, passivant's or step's energy was checked. r²SCAN's anharmonic X–H stretches were on average 2.6% from 12 measured ones, some of them on free surfaces. That failed our check, as it did no better between like cases than predicting no change. Against 10 measured levels of dangling bonds at Si and SiC under SiO₂, HSE06 was 0.58 eV off on average (28% of the gap). That failed our check, as it did no better between like cases than predicting no change. On Si its +1/0 levels were on average 0.31 eV too low (28%), and its 0/−1 levels 0.13 eV too high (12%). On SiC those of a C adatom over a second-layer C, which may not be the measured centre, were 2.01 eV too high (62%). Against 46 measured levels of main-group defects in bulk crystals, placed in the middle of such stacks' channels, HSE06 gave a value for 43, and was 0.13 eV off on average (7% of the gap). That missed our marks, but beat predicting no change between like cases. Against 24 measured levels of transition metals placed likewise, HSE06 was 0.18 eV off on average (13% of the gap). That passed our check. Against 9 measured levels in insulators, which are less surely assigned, HSE06 gave a value for 7, and was 0.54 eV off on average (8% of the insulator's calculated gap), mostly too low. That missed our marks, but beat predicting no change between like cases. Against 36 measured valence offsets at insulators, HSE06 was 0.73 eV off on average (36% of their size), mostly too low. That missed our marks, but beat predicting no change between like cases. HSE06's isotropic hyperfine couplings were a median of 22% from 9 measured ones. That missed our marks, but beat predicting no change between like cases. For amorphous SiO₂ on amorphous InGaZnO₄, the HSE06 barrier for holes from amorphous InGaZnO₄ into amorphous SiO₂, as a mean over its interfaces, is 0.81 eV (51%) under one laboratory's measurement."], "members": [{"member": "at a depth of -0.8 Å (O176, which was bonded to one Ga, one In and one Si)", "note": "At mid-gap HSE06 has the charge +2 when bare, and 0 with the passivant. With the passivant: In HSE06 these atoms have left their sites in the clean stack, by up to 2.0 Å: in charge +2, O61. The energies and levels of such a charge include that rearrangement. With the passivant: In HSE06's charge +2 the stack's own anions have bonded to each other (O61–O224), which takes two holes. A level that makes such a bond may be the stack's own, and the search reaches it beside only some defects.", "HSE06": 6.59, "HISS": 6.49, "r²SCAN": 8.05}, {"member": "at a depth of 0.3 Å (O207, which was bonded to one In, one Si and one Zn)", "note": "At mid-gap HSE06 has the charge +2 when bare, and 0 with the passivant. Bare: In r²SCAN charge +2 lies 1.06 eV lower, by its relaxation alone, once the defect has moved to a site nearby, which isn't counted here. With the passivant: In charge 0 the atoms ended in different forms in HSE06 and r²SCAN, so part of their difference is one of structure. With the passivant: In HSE06's charge +2 the stack's own anions have bonded to each other (O127–O202), which takes two holes. A level that makes such a bond may be the stack's own, and the search reaches it beside only some defects. ", "HSE06": 6.84, "HISS": 6.95, "r²SCAN": 8.23}, {"member": "at a depth of 1.6 Å (O105, which was bonded to two Si and one Zn)", "note": "At mid-gap HSE06 has the charge +2 when bare, and 0 with the passivant. Bare: In r²SCAN charge +1 lies 1.33 eV lower, by its relaxation alone, once the defect has moved to a site nearby, which isn't counted here.", "HSE06": 6.27, "HISS": 6.32, "r²SCAN": 7.69}, {"member": "at a depth of 5.6 Å (O238, which was bonded to two Si)", "note": "At mid-gap HSE06 has the charge +2 when bare, and 0 with the passivant. With the passivant: In HSE06's charge +2 every held start rebonded, so that the defect left the site at which it was made, or spread into the glass. A level to a charge that stayed includes that rearrangement, which needn't be undone when the carrier returns."}]}, {"quantity": "the energy that passivation takes up, in eV, with atoms exchanged with their elements and the Fermi level at mid-gap in amorphous InGaZnO₄", "methods_and_checks": ["Plane-wave PAW DFT, with waves that fade out about a cutoff of 510 eV and end at 561, the one k-point (¼, ¼, ¼) and 0.01 eV of Gaussian smearing. The meta-GGA r²SCAN and the screened hybrid HSE06 each relaxed all the atoms, at a fixed lattice. The learned potential PET-MAD proposed the forms. Each defect is in its lowest held charge, and a group such as OH is whole unless a note says otherwise. A layer's band edges are calculated apart, in the same functional on a k-mesh, and lined up by the potential at its inner atoms. They are the bulk material's, and lack a thin layer's confinement, though a monolayer's are those of the lone sheet. A crystal's have r²SCAN's shift from spin–orbit coupling, which nothing else has, and a glass's lie in the tails of its bands. Against 10 measured activation energies of H₂'s reaction with dangling bonds and of the H's loss, with zero-point terms, HSE06 was 0.35 eV off on average (16% of their size). That missed our marks, but beat predicting no change between like cases. The others' mean misses were: HISS 0.36 eV (17%), r²SCAN 0.39 eV (18%). At the Si and Ge of a channel, its barriers counted from H₂ in the gas were on average 0.33 eV too low (21%), and its energies to free an H atom 0.48 eV too high (18%). Some of the measured barriers count from H₂ dissolved in the oxide, which could move that first error by 0.1 eV (6%) either way. Those are all in Si, SiGe, SiC or SiO₂, and no other material's, passivant's or step's energy was checked. r²SCAN's anharmonic X–H stretches were on average 2.6% from 12 measured ones, some of them on free surfaces. That failed our check, as it did no better between like cases than predicting no change. Against 10 measured levels of dangling bonds at Si and SiC under SiO₂, HSE06 was 0.58 eV off on average (28% of the gap). That failed our check, as it did no better between like cases than predicting no change. On Si its +1/0 levels were on average 0.31 eV too low (28%), and its 0/−1 levels 0.13 eV too high (12%). On SiC those of a C adatom over a second-layer C, which may not be the measured centre, were 2.01 eV too high (62%). Against 46 measured levels of main-group defects in bulk crystals, placed in the middle of such stacks' channels, HSE06 gave a value for 43, and was 0.13 eV off on average (7% of the gap). That missed our marks, but beat predicting no change between like cases. Against 24 measured levels of transition metals placed likewise, HSE06 was 0.18 eV off on average (13% of the gap). That passed our check. Against 9 measured levels in insulators, which are less surely assigned, HSE06 gave a value for 7, and was 0.54 eV off on average (8% of the insulator's calculated gap), mostly too low. That missed our marks, but beat predicting no change between like cases. Against 36 measured valence offsets at insulators, HSE06 was 0.73 eV off on average (36% of their size), mostly too low. That missed our marks, but beat predicting no change between like cases. HSE06's isotropic hyperfine couplings were a median of 22% from 9 measured ones. That missed our marks, but beat predicting no change between like cases. For amorphous SiO₂ on amorphous InGaZnO₄, the HSE06 barrier for holes from amorphous InGaZnO₄ into amorphous SiO₂, as a mean over its interfaces, is 0.81 eV (51%) under one laboratory's measurement."], "members": [{"member": "at a depth of -0.8 Å (O176, which was bonded to one Ga, one In and one Si)", "note": "At mid-gap HSE06 has the charge +2 when bare, and 0 with the passivant. With the passivant: In HSE06 these atoms have left their sites in the clean stack, by up to 2.0 Å: in charge +2, O61. The energies and levels of such a charge include that rearrangement. With the passivant: In HSE06's charge +2 the stack's own anions have bonded to each other (O61–O224), which takes two holes. A level that makes such a bond may be the stack's own, and the search reaches it beside only some defects.", "HSE06": -5.03, "HISS": -5.2, "r²SCAN": -6.34}, {"member": "at a depth of 0.3 Å (O207, which was bonded to one In, one Si and one Zn)", "note": "At mid-gap HSE06 has the charge +2 when bare, and 0 with the passivant. Bare: In r²SCAN charge +2 lies 1.06 eV lower, by its relaxation alone, once the defect has moved to a site nearby, which isn't counted here. With the passivant: In charge 0 the atoms ended in different forms in HSE06 and r²SCAN, so part of their difference is one of structure. With the passivant: In HSE06's charge +2 the stack's own anions have bonded to each other (O127–O202), which takes two holes. A level that makes such a bond may be the stack's own, and the search reaches it beside only some defects. ", "HSE06": -5.29, "HISS": -5.66, "r²SCAN": -6.52}, {"member": "at a depth of 1.6 Å (O105, which was bonded to two Si and one Zn)", "note": "At mid-gap HSE06 has the charge +2 when bare, and 0 with the passivant. Bare: In r²SCAN charge +1 lies 1.33 eV lower, by its relaxation alone, once the defect has moved to a site nearby, which isn't counted here.", "HSE06": -4.72, "HISS": -5.02, "r²SCAN": -5.98}, {"member": "at a depth of 5.6 Å (O238, which was bonded to two Si)", "note": "At mid-gap HSE06 has the charge +2 when bare, and 0 with the passivant. With the passivant: In HSE06's charge +2 every held start rebonded, so that the defect left the site at which it was made, or spread into the glass. A level to a charge that stayed includes that rearrangement, which needn't be undone when the carrier returns."}]}, {"quantity": "the level +2/+1 with the passivant, in eV over the valence edge of amorphous InGaZnO₄", "methods_and_checks": ["Plane-wave PAW DFT, with waves that fade out about a cutoff of 510 eV and end at 561, the one k-point (¼, ¼, ¼) and 0.01 eV of Gaussian smearing. The meta-GGA r²SCAN and the screened hybrid HSE06 each relaxed all the atoms, at a fixed lattice. The learned potential PET-MAD proposed the forms. Each defect is in its lowest held charge, and a group such as OH is whole unless a note says otherwise. A layer's band edges are calculated apart, in the same functional on a k-mesh, and lined up by the potential at its inner atoms. They are the bulk material's, and lack a thin layer's confinement, though a monolayer's are those of the lone sheet. A crystal's have r²SCAN's shift from spin–orbit coupling, which nothing else has, and a glass's lie in the tails of its bands. Against 10 measured activation energies of H₂'s reaction with dangling bonds and of the H's loss, with zero-point terms, HSE06 was 0.35 eV off on average (16% of their size). That missed our marks, but beat predicting no change between like cases. The others' mean misses were: HISS 0.36 eV (17%), r²SCAN 0.39 eV (18%). At the Si and Ge of a channel, its barriers counted from H₂ in the gas were on average 0.33 eV too low (21%), and its energies to free an H atom 0.48 eV too high (18%). Some of the measured barriers count from H₂ dissolved in the oxide, which could move that first error by 0.1 eV (6%) either way. Those are all in Si, SiGe, SiC or SiO₂, and no other material's, passivant's or step's energy was checked. r²SCAN's anharmonic X–H stretches were on average 2.6% from 12 measured ones, some of them on free surfaces. That failed our check, as it did no better between like cases than predicting no change. Against 10 measured levels of dangling bonds at Si and SiC under SiO₂, HSE06 was 0.58 eV off on average (28% of the gap). That failed our check, as it did no better between like cases than predicting no change. On Si its +1/0 levels were on average 0.31 eV too low (28%), and its 0/−1 levels 0.13 eV too high (12%). On SiC those of a C adatom over a second-layer C, which may not be the measured centre, were 2.01 eV too high (62%). Against 46 measured levels of main-group defects in bulk crystals, placed in the middle of such stacks' channels, HSE06 gave a value for 43, and was 0.13 eV off on average (7% of the gap). That missed our marks, but beat predicting no change between like cases. Against 24 measured levels of transition metals placed likewise, HSE06 was 0.18 eV off on average (13% of the gap). That passed our check. Against 9 measured levels in insulators, which are less surely assigned, HSE06 gave a value for 7, and was 0.54 eV off on average (8% of the insulator's calculated gap), mostly too low. That missed our marks, but beat predicting no change between like cases. Against 36 measured valence offsets at insulators, HSE06 was 0.73 eV off on average (36% of their size), mostly too low. That missed our marks, but beat predicting no change between like cases. HSE06's isotropic hyperfine couplings were a median of 22% from 9 measured ones. That missed our marks, but beat predicting no change between like cases. For amorphous SiO₂ on amorphous InGaZnO₄, the HSE06 barrier for holes from amorphous InGaZnO₄ into amorphous SiO₂, as a mean over its interfaces, is 0.81 eV (51%) under one laboratory's measurement."], "members": [{"member": "at a depth of 0.3 Å (O207, which was bonded to one In, one Si and one Zn)", "note": "Bare: In r²SCAN charge +2 lies 1.06 eV lower, by its relaxation alone, once the defect has moved to a site nearby, which isn't counted here. With the passivant: In charge 0 the atoms ended in different forms in HSE06 and r²SCAN, so part of their difference is one of structure. With the passivant: In HSE06's charge +2 the stack's own anions have bonded to each other (O127–O202), which takes two holes. A level that makes such a bond may be the stack's own, and the search reaches it beside only some defects. ", "HSE06": 0.03, "HISS": 0.4, "TASK": -1.11}, {"member": "at a depth of 5.6 Å (O238, which was bonded to two Si)", "note": "With the passivant: In HSE06's charge +2 every held start rebonded, so that the defect left the site at which it was made, or spread into the glass. A level to a charge that stayed includes that rearrangement, which needn't be undone when the carrier returns.", "HSE06": -0.13, "HISS": 0.22, "TASK": -1.51}], "agreement": {"margin": 0.05, "HISS against HSE06": {"on_each_member's_sign": {"agree": 0, "disagree": 1, "too_close_to_tell": 1}, "on_each_pair's_order": {"agree": 1, "disagree": 0}, "mean_difference": 0.36, "mean_absolute_difference_as_percent_of_the_mean_size": 450.0, "mean_absolute_difference_in_changes_between_members_as_percent_of_their_mean_size": 12.5}, "TASK against HSE06": {"on_each_member's_sign": {"agree": 1, "disagree": 0, "too_close_to_tell": 1}, "on_each_pair's_order": {"agree": 1, "disagree": 0}, "mean_difference": -1.26, "mean_absolute_difference_as_percent_of_the_mean_size": 1575.0, "mean_absolute_difference_in_changes_between_members_as_percent_of_their_mean_size": 150.0}}}, {"quantity": "the level +1/0 with the passivant, in eV over the valence edge of amorphous InGaZnO₄", "methods_and_checks": ["Plane-wave PAW DFT, with waves that fade out about a cutoff of 510 eV and end at 561, the one k-point (¼, ¼, ¼) and 0.01 eV of Gaussian smearing. The meta-GGA r²SCAN and the screened hybrid HSE06 each relaxed all the atoms, at a fixed lattice. The learned potential PET-MAD proposed the forms. Each defect is in its lowest held charge, and a group such as OH is whole unless a note says otherwise. A layer's band edges are calculated apart, in the same functional on a k-mesh, and lined up by the potential at its inner atoms. They are the bulk material's, and lack a thin layer's confinement, though a monolayer's are those of the lone sheet. A crystal's have r²SCAN's shift from spin–orbit coupling, which nothing else has, and a glass's lie in the tails of its bands. Against 10 measured activation energies of H₂'s reaction with dangling bonds and of the H's loss, with zero-point terms, HSE06 was 0.35 eV off on average (16% of their size). That missed our marks, but beat predicting no change between like cases. The others' mean misses were: HISS 0.36 eV (17%), r²SCAN 0.39 eV (18%). At the Si and Ge of a channel, its barriers counted from H₂ in the gas were on average 0.33 eV too low (21%), and its energies to free an H atom 0.48 eV too high (18%). Some of the measured barriers count from H₂ dissolved in the oxide, which could move that first error by 0.1 eV (6%) either way. Those are all in Si, SiGe, SiC or SiO₂, and no other material's, passivant's or step's energy was checked. r²SCAN's anharmonic X–H stretches were on average 2.6% from 12 measured ones, some of them on free surfaces. That failed our check, as it did no better between like cases than predicting no change. Against 10 measured levels of dangling bonds at Si and SiC under SiO₂, HSE06 was 0.58 eV off on average (28% of the gap). That failed our check, as it did no better between like cases than predicting no change. On Si its +1/0 levels were on average 0.31 eV too low (28%), and its 0/−1 levels 0.13 eV too high (12%). On SiC those of a C adatom over a second-layer C, which may not be the measured centre, were 2.01 eV too high (62%). Against 46 measured levels of main-group defects in bulk crystals, placed in the middle of such stacks' channels, HSE06 gave a value for 43, and was 0.13 eV off on average (7% of the gap). That missed our marks, but beat predicting no change between like cases. Against 24 measured levels of transition metals placed likewise, HSE06 was 0.18 eV off on average (13% of the gap). That passed our check. Against 9 measured levels in insulators, which are less surely assigned, HSE06 gave a value for 7, and was 0.54 eV off on average (8% of the insulator's calculated gap), mostly too low. That missed our marks, but beat predicting no change between like cases. Against 36 measured valence offsets at insulators, HSE06 was 0.73 eV off on average (36% of their size), mostly too low. That missed our marks, but beat predicting no change between like cases. HSE06's isotropic hyperfine couplings were a median of 22% from 9 measured ones. That missed our marks, but beat predicting no change between like cases. For amorphous SiO₂ on amorphous InGaZnO₄, the HSE06 barrier for holes from amorphous InGaZnO₄ into amorphous SiO₂, as a mean over its interfaces, is 0.81 eV (51%) under one laboratory's measurement."], "members": [{"member": "at a depth of 0.3 Å (O207, which was bonded to one In, one Si and one Zn)", "note": "Bare: In r²SCAN charge +2 lies 1.06 eV lower, by its relaxation alone, once the defect has moved to a site nearby, which isn't counted here. With the passivant: In charge 0 the atoms ended in different forms in HSE06 and r²SCAN, so part of their difference is one of structure. With the passivant: In HSE06's charge +2 the stack's own anions have bonded to each other (O127–O202), which takes two holes. A level that makes such a bond may be the stack's own, and the search reaches it beside only some defects. ", "HSE06": 0.77, "HISS": 1.2, "TASK": -0.45, "r²SCAN": 0.06}, {"member": "at a depth of 5.6 Å (O238, which was bonded to two Si)", "note": "With the passivant: In HSE06's charge +2 every held start rebonded, so that the defect left the site at which it was made, or spread into the glass. A level to a charge that stayed includes that rearrangement, which needn't be undone when the carrier returns.", "HSE06": 1.25, "HISS": 1.81, "TASK": 0.34, "r²SCAN": 0.24}], "agreement": {"margin": 0.05, "HISS against HSE06": {"on_each_member's_sign": {"agree": 2, "disagree": 0}, "on_each_pair's_order": {"agree": 1, "disagree": 0}, "mean_difference": 0.495, "mean_absolute_difference_as_percent_of_the_mean_size": 49.0, "mean_absolute_difference_in_changes_between_members_as_percent_of_their_mean_size": 27.1}, "TASK against HSE06": {"on_each_member's_sign": {"agree": 1, "disagree": 1}, "on_each_pair's_order": {"agree": 1, "disagree": 0}, "mean_difference": -1.06, "mean_absolute_difference_as_percent_of_the_mean_size": 105.4, "mean_absolute_difference_in_changes_between_members_as_percent_of_their_mean_size": 64.6}, "r²SCAN against HSE06": {"on_each_member's_sign": {"agree": 2, "disagree": 0}, "on_each_pair's_order": {"agree": 1, "disagree": 0}, "mean_difference": -0.86, "mean_absolute_difference_as_percent_of_the_mean_size": 85.1, "mean_absolute_difference_in_changes_between_members_as_percent_of_their_mean_size": 62.5}}}]}